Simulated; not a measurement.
{"formula": "WCo3", "space_group": "P-6m2", "property": "surface energy and work function", "of": {"face": "(1 0 -1 1)", "terminations": ["Co, with W at 0.14 Å beneath it as cut", "Co, with Co at 0.22 Å and W at 1.10 Å beneath it as cut"]}, "method": {"name": "r²SCAN on a slab", "program": "dft", "known_error": "In our r²SCAN tests on four faces of Fe and Ni, work functions were 0.25 to 1.0 eV too low, and Fe's mean surface energy matched measurement; other magnets' are untested."}, "notes": ["The slab was started in the crystal's magnetic order, and no other was tried at the face.", "The surface stress is rough: in our test on one face of a metal, it went from 0.8 to 1.9 N/m with the mesh and the thickness.", "The moments are sizes, for each element's outermost atoms, however deep those lie. Each is within a sphere whose radius is about 0.4 of its atom's shortest bond, so a change in that bond at the face changes the value by that alone.", "The cut breaks 35.7 Co–Co (2.44 to 2.62 Å), 13.4 W–Co (2.67 Å) and 8.9 W–W (2.62 Å) bonds per nm², for the two new faces together.", "The slab's two sides differ, so its energy and stress are their means, and any pair of numbers is in the order of the terminations.", "The slab is bare and stoichiometric. A learned potential (PET-OMat) chose its cut and starting positions, from which r²SCAN relaxed it, with its middle held. A reconstruction may have been missed, and no other thickness was tried.", "The values leave out spin–orbit coupling.", "The remaining notes are on the crystal's structure and ground state.", "r²SCAN can give a metal moments that are too large, or that the real one lacks, and can choose the wrong order."], "structure": {"cell": {"a": 2.624, "c": 8.227}, "sites": [["W", "1a", 0, 0, 0], ["Co", "1b", 0, 0, 0.5], ["Co", "2h", "1/3", "2/3", 0.2674]], "relaxed_in": "r²SCAN", "starting_structure": "an ordered model of a disordered alloy, made by putting other elements into a structure from the Materials Project or the Crystallography Open Database and relaxing it with the learned potential PET-OMat", "slab": {"atoms": 40, "thickness_A": 11.0, "surface_cell": {"a": 2.62, "b": 17.07, "gamma": 90.0}}}, "values": {"mean_surface_energy_J_per_m2": 2.24, "work_function_eV": [4.57, 4.78], "mean_tensile_surface_stress_averaged_over_directions_N_per_m": 2.6, "outer_atoms_move_out_from_slab_middle_A": [{"Co": -0.43}, {"Co": -0.47}], "moment_within_spheres_of_topmost_atoms_μB": [{"Co": 2.0}, {"Co": 2.08}], "their_moment_within_spheres_in_the_crystal_μB": [{"Co": 1.73}, {"Co": 1.98}]}, "ground_state": {"method": "r²SCAN", "program": "dft", "energy_above_hull_meV_per_atom": 305, "magnetic_order": "antiferromagnetic"}, "notes_on_the_results": {"notes": ["Another cut of this face gives 2.22 J/m², as the mean of its two sides.", "The remaining notes are on the crystal's structure and ground state.", "Another structure of this formula, a measured one (COD 1524836) in space group P6_3/mmc, lies 217 meV per atom below the crystal."]}, "run_times": {"this_property": ["The learned potential PET-OMat, first guess at the structure, which DFT may not use (8 atoms): 9 s on 4 vCPUs (Intel Xeon).", "The learned potential PET-OMat, screening and relaxations of candidate slabs, 3 runs (at most 96 atoms): from 38 s (1 face) to 3.9 min (13 faces) on 16 vCPUs, summing to 7.2 min.", "r²SCAN relaxation in a fixed cell, 4 runs (spin-polarised, cell with vacuum): from 12 s (8 atoms, 196 k-points, 4 steps) to 5.9 min (40 atoms, 42 k-points, 7 steps) on 16 vCPUs (AMD EPYC), summing to 14 min.", "r²SCAN single point (8 atoms, 441 k-points, spin-polarised, cell with vacuum): 41 s on 4 vCPUs (AMD EPYC).", "r²SCAN single point, 6 runs (spin-polarised): from 19 s (8 atoms, 1,764 k-points) to 4.2 min (40 atoms, 84 k-points, cell with vacuum) on 16 vCPUs (AMD EPYC), summing to 14 min.", "Together these used 9.3 vCPU-hours.", "These runs were for 4 cuts of its faces together."]}}